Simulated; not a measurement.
{"formula": "Er6NiI10", "space_group": "P-1", "property": "electric field gradients and quadrupole couplings", "method": {"name": "r²SCAN+rVV10", "program": "our DFT code", "known_error": "In our tests on 74 crystals, 83 quadrupole couplings of various elements lay typically 10% from the measured ones, and within 25% four times in five, though small ones can be far off."}, "notes": ["The gradients are for atoms at rest. Vzz is the tensor's principal value of largest size. A coupling is the size of eQVzz/h, for the isotope's tabulated quadrupole moment Q (Stone, IAEA, INDC(NDS)-0833, 2021). A site's number counts its element's sites in the structure's order.", "Spin–orbit coupling is left out, which can move the gradients at and beside I. In our tests it moved some heavy elements' by next to nothing, and Bi's in Bi₂Se₃ by over half.", "The gradient at Ni is less sure than the known error says. In our repeats of gradients over 0.3 × 10²¹ V/m² that passed our other checks, our DFT code's and VASP's sizes differed by over a quarter at 17 of 48 sites of Ni and 12 of 44 of Ir, against 4% of all others.", "Any hyperfine field from the 4f moments of Er is left out.", "The remaining notes are on the crystal's structure and ground state.", "Er is calculated as trivalent, with its 4f electrons held in the core, so their moment and levels are left out. Its PAW file is pslibrary's, regenerated with an added f projector that was set by agreement with VASP.", "The ground state's values with spin–orbit coupling are our DFT code's without it, plus the changes that VASP finds in r²SCAN, since our DFT code can't add it with our PAW files that hold 4f electrons in the core."], "caution": "Some of these results are doubtful; see the notes after them.", "values": {"sites": {"Er1": {"Vzz_1e21_V_per_m2": null}, "Er2": {"Vzz_1e21_V_per_m2": null}, "Er3": {"Vzz_1e21_V_per_m2": null}, "Ni": {"Vzz_1e21_V_per_m2": -1.23, "asymmetry": 0.42, "isotope": "61Ni", "quadrupole_coupling_size_MHz": 4.82, "highest_NQR_line_MHz": 2.48}, "I1": {"Vzz_1e21_V_per_m2": -18.6, "asymmetry": 0.97, "isotope": "127I", "quadrupole_coupling_size_MHz": 309, "highest_NQR_line_MHz": 82.1}, "I2": {"Vzz_1e21_V_per_m2": 6.07, "asymmetry": 0.64, "Vzz_axis": "at 53° to its shortest bond (to Er)", "isotope": "127I", "quadrupole_coupling_size_MHz": 101, "highest_NQR_line_MHz": 28.4}, "I3": {"Vzz_1e21_V_per_m2": -19.0, "asymmetry": 0.99, "isotope": "127I", "quadrupole_coupling_size_MHz": 315, "highest_NQR_line_MHz": 83.6}, "I4": {"Vzz_1e21_V_per_m2": -10.4, "asymmetry": 0.73, "Vzz_axis": "at 88° to its shortest bond (to Er)", "isotope": "127I", "quadrupole_coupling_size_MHz": 174, "highest_NQR_line_MHz": 48.0}, "I5": {"Vzz_1e21_V_per_m2": 10.7, "asymmetry": 0.42, "Vzz_axis": "at 16° to its shortest bond (to Er)", "isotope": "127I", "quadrupole_coupling_size_MHz": 178, "highest_NQR_line_MHz": 51.7}}}, "structure": {"cell": {"a": 7.492, "b": 9.408, "c": 9.416, "alpha": 107.38, "beta": 97.07, "gamma": 104.99}, "sites": [["Er", "2i", 0.0286, 0.7184, 0.9153], ["Er", "2i", 0.1114, 0.0388, 0.7622], ["Er", "2i", 0.3432, 0.1226, 0.1625], ["Ni", "1a", 0, 0, 0], ["I", "2i", 0.0874, 0.3745, 0.8147], ["I", "2i", 0.2182, 0.7359, 0.6456], ["I", "2i", 0.2671, 0.0907, 0.4681], ["I", "2i", 0.3612, 0.4596, 0.277], ["I", "2i", 0.452, 0.8103, 0.0948]], "relaxed_in": "r²SCAN+rVV10", "starting_structure": "a calculated one from the Materials Project"}, "ground_state": {"method": "r²SCAN+rVV10", "program": "our DFT code", "energy_above_hull_meV_per_atom": 0, "magnetic_order_without_4f_moments": "none"}, "notes_on_the_results": {"notes": ["In 10²¹ V/m², Vzz comes out as −11.7 (asymmetry 0.40) at Er1, −13.0 (asymmetry 0.34) at Er2 and −14.5 (asymmetry 0.58) at Er3. That isn't given as a value, since the 4f electrons are frozen as a round shell, which leaves out their own gradient.", "By Löwdin's projections, I1's p orbital along the axis of Vzz holds 1.87 electrons, and the two across it 1.74 each on average; I3's p orbital along the axis of Vzz holds 1.86 electrons, and the two across it 1.73 each on average; I5's p orbital along the axis of Vzz holds 1.69 electrons, and the two across it 1.77 each on average. These counts move charge from anions to cations, so they compare only between sites with like neighbours, and to about 0.03 electron. In our tests an imbalance of under 0.2 electron followed the gradient poorly.", "Where the asymmetry is near 1, Vzz's sign and axis say little.", "The remaining notes are on the crystal's structure and ground state.", "At its size, the gap in r²SCAN+rVV10 is typically 20 to 40% too narrow, by our tests, and can be under half the real one."]}, "run_times": {"this_property": ["Our DFT code, r²SCAN+rVV10 single point with electric field gradients (17 atoms, 80 k-points): 48 s on 16 vCPUs (AMD EPYC).", "Our DFT code, r²SCAN+rVV10 single point (17 atoms, 80 k-points): 72 s on 16 vCPUs (AMD EPYC).", "Together these used 32 vCPU-minutes."]}}